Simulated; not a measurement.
{"formula": "SmSI", "space_group": "R-3m", "property": "band gap", "method": {"name": "HSE06, without phonons or spin–orbit coupling, but for the values that name the coupling", "program": "our DFT code", "known_error": "In our tests on six semiconductors with 4f electrons in the core, HSE06's gap was narrower than the measured one, mostly an edge of absorption, by 0.35 eV on average and by up to 0.6."}, "notes": ["HSE06's band edges were sought on its k-mesh, at points where the ground state's bands lie at or near their edges, and where its own levels pointed to a narrower gap. So a place that symmetry doesn't fix is usually taken from those bands, and is only rough.", "Real 4f levels can lie within the gap, and absorb light below it.", "Coordinates of k are in the reciprocal axes of the conventional cell.", "The remaining notes are on the crystal's structure and ground state.", "Sm is calculated as trivalent, with its 4f electrons held in the core, so their moment and levels are left out. Its PAW file is pslibrary's, regenerated with an added f projector that was set by agreement with VASP.", "The ground state's values with spin–orbit coupling are our DFT code's without it, plus the changes that VASP finds in r²SCAN, since our DFT code can't add it with our PAW files that hold 4f electrons in the core."], "caution": "The crystal's structure or ground state is in some doubt; see the notes after the results.", "values": {"band_gap_eV": 3.29, "gap_type": "indirect", "valence_top_at": "Γ", "conduction_bottom_at": "near k = (0.33, 0.33, 0)", "least_direct_gap_eV": 3.61, "least_direct_gap_at": "Γ", "band_gap_with_spin_orbit_eV": 3.18, "least_direct_gap_with_spin_orbit_eV": 3.5}, "structure": {"cell": {"a": 4.552, "c": 32.735}, "sites": [["Sm", "6c", 0, 0, 0.1119], ["S", "6c", 0, 0, 0.1982], ["I", "6c", 0, 0, 0.3842]], "relaxed_in": "r²SCAN+rVV10", "starting_structure": "a measured one from the Crystallography Open Database"}, "ground_state": {"method": "r²SCAN+rVV10", "program": "our DFT code", "energy_above_hull_meV_per_atom": 0, "band_gap_eV": 2.68, "band_gap_with_spin_orbit_eV": 2.58, "magnetic_order_without_4f_moments": "none"}, "notes_on_the_results": {"notes": ["The gap with spin–orbit coupling is HSE06's, less the 0.11 eV that the coupling takes from the gap in VASP's r²SCAN on this structure. That is only an estimate, and may be too wide, since VASP's band edges weren't searched for. The least direct gap with it is estimated in the same way. The coupling can't be added in our DFT code, since our PAW files with 4f electrons in the core are only scalar-relativistic.", "The remaining notes are on the crystal's structure and ground state.", "The ground state's band edges weren't searched for again with spin–orbit coupling, so its gap with that may be too wide."]}, "run_times": {"this_property": ["Our DFT code, HSE06 single point with band energies (6 atoms, 50 k-points, bands at 3 k-points): 36 s on 16 vCPUs (AMD EPYC)."]}}